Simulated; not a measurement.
{"formula": "Ag3ClF5", "space_group": "C2/m", "property": "magnetic ground state among collinear orders", "method": {"name": "r²SCAN", "program": "dft", "known_error": "On oxides and halides that come out as metals without a U in our tests, it told rightly whether a magnet has a net moment or is an antiferromagnet in 25 of 44, and gave moments to 32 of 38 that have no magnetic order. Its competing phases and elements may have used any of our builds. Put on one zero, their energies agreed within 0.13 meV per atom in nine of ten, but about one magnetic run in fifty ended in another state."}, "notes": ["The moments are spins alone, and a site's is that within a sphere whose radius is about 0.4 of its atom's shortest bond.", "A label such as Ag1 counts that element's sites, in the structure's order.", "The polarisation is averaged over about 0.1 eV, and is negative since it favours the spin of the negative moments.", "Without a U, r²SCAN can turn an insulating oxide or halide with moments into a metal.", "r²SCAN can give a metal moments that are too large, or that the real one lacks, and can choose the wrong order."], "caution": "Some of these results are doubtful; see the notes after them.", "structure": {"cell": {"a": 10.372, "b": 6.947, "c": 8.459, "beta": 109.38}, "sites": [["Ag", "2a", 0, 0, 0], ["Ag", "2c", 0, 0, 0.5], ["Ag", "4i", 0.3299, 0, 0.8324], ["Ag", "4i", 0.3606, 0, 0.3098], ["Cl", "4i", 0.1298, 0, 0.3065], ["F", "4g", 0, 0.2977, 0], ["F", "4i", 0.239, 0, 1.0092], ["F", "4i", 0.427, 0, 0.6527], ["F", "8j", 0.1469, 0.2041, 0.6819]], "relaxed_in": "r²SCAN", "starting_structure": "a calculated one from the Alexandria database"}, "values": {"magnetic_order": "ferrimagnetic", "kind_of_order_is_decided_in_this_method": false, "net_moment_μB_per_formula_unit": 0.01, "magnetisation_T": 0.0, "site_moments_μB": {"Ag1": -0.36, "Ag2": 0.1, "Ag3": 0.45, "Ag4": -0.3, "Cl": -0.09, "F1": -0.03, "F2": 0.14}, "spin_polarisation_at_fermi_level_percent": -75, "list_of_orders": [{"order": "the ground state's order (spins opposed in none of the Ag4–Ag4 pairs at 3.54 Å, none of the Ag3–Ag3 pairs at 3.72 Å, all of the Ag3–Ag4 pairs at 3.78 Å, none of the Ag1–Ag4 pairs at 3.79 Å, all of the Ag1–Ag3 pairs at 3.94 Å and all at 4.12 Å)", "energy_meV_per_magnetic_atom": 0}, {"order": "spins opposed in all of the Ag4–Ag4 pairs at 3.54 Å, none of the Ag3–Ag3 pairs at 3.72 Å, none of the Ag3–Ag4 pairs at 3.78 Å, none of the Ag1–Ag4 pairs at 3.79 Å, all of the Ag1–Ag3 pairs at 3.94 Å and none at 4.12 Å", "energy_meV_per_magnetic_atom": 3.8}, {"order": "spins opposed in none of the Ag4–Ag4 pairs at 3.54 Å, all of the Ag3–Ag3 pairs at 3.72 Å, half of the Ag3–Ag4 pairs at 3.78 Å, none of the Ag1–Ag4 pairs at 3.79 Å, half of the Ag1–Ag3 pairs at 3.94 Å and half at 4.12 Å", "energy_meV_per_magnetic_atom": 6.1}]}, "ground_state": {"method": "r²SCAN", "program": "dft", "energy_above_hull_meV_per_atom": 41}, "notes_on_the_results": {"notes": ["Another order lies about as low in the rougher runs, and the net moment is small, so the kind of order isn't decided.", "By their coarse meshes of k-points, the list's energies can be several meV off.", "Spins are parallel out to 3.72 Å, and opposed in all of the Ag3–Ag4 pairs at 3.78 Å and in none of the Ag1–Ag4 pairs at 3.79 Å.", "This is the lowest state found from 14 collinear starts. The list's distances and energies, per magnetic atom, are from rougher runs with fewer k-points, on the structure relaxed from parallel spins. Some spins of a parallel start turned over by themselves, so there is no relaxed parallel state to compare with. The list leaves out further states, from +8.8 up. The atoms that count as magnetic here are 5/6 of the Ag.", "The spin of the positive moments has a gap of 0.10 eV, with the Fermi level within 0.05 eV of its upper edge."]}}